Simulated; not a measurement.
{"defect": "a regular O atom, as a place where a carrier may trap itself", "place": "3.7 Å into the amorphous HfO₂ from interface 1, amorphous InGaZn₄O₇ under amorphous HfO₂", "stack": "amorphous HfO₂ on amorphous InGaZn₄O₇", "series": ["regular sites of one stack as traps, in a stack of amorphous HfO₂ on amorphous InGaZn₄O₇"], "model": "The clean cell has 263 atoms and is 11.0 × 11.0 Å in the plane. It repeats 14 Å of amorphous InGaZn₄O₇ and 12 Å of amorphous HfO₂, with no vacuum. The periodic stack has 14 Å of amorphous InGaZn₄O₇ and 12 Å of amorphous HfO₂, with two abrupt interfaces and no hydrogen. Both glasses were melted and quenched together, with walls to keep their cations from mixing, on the learned potential NEP89, and then annealed on the learned potential PET-MAD, while a restraint kept the layers from polarising along the normal. This one was chosen from 10 that r²SCAN relaxed, by their energies, gaps, built-in fields and odd coordinations. r²SCAN aged it by keeping whichever of 560 local disturbances lowered it, and relaxed its atoms and its period at a fixed area. It is one model of many possible local structures.", "method": "Plane-wave PAW DFT in our DFT code, with waves that fade out about a cutoff of 510 eV and end at 561, the one k-point (¼, ¼, ¼) and 0.01 eV of Gaussian smearing. The meta-GGA r²SCAN and the screened hybrid HSE06 each relaxed all the atoms, at a fixed lattice. The learned potential PET-MAD, which knows no charge, relaxed 38 starts near this site and proposed 8 forms. Rough neutral single points, and then the relaxed states' orbitals, suggested which charges could be stable with the Fermi level between about -0.1 and 4.1 eV on HSE06's scale below. No charge past ±4 was tried, nor past ±2 in a cell that differs from the clean one only by an O atom or an added H. r²SCAN relaxed the likeliest forms, and some that were built by rule, with the charge +2, +1 or 0. In each charge that it held, it also relaxed any new form among the lowest two that another learned potential found from those forms and 32 or more distortions. That search had two rounds, whose starts and forms are counted together, repeats included. The second had more and other distortions, and handed up to twice as many forms to r²SCAN. HSE06 relaxed the lowest of them and further starts, with the charge +2, +1 or 0. Each charge's lowest state was then solved again, in every functional, with a free spin and a search for lower electronic states. A charge counts only if it stays at the defect. Its periodic images are removed by this study's own solution of Komsa and Pasquarello's model, with a Gaussian charge and a fitted dipole between layers of calculated permittivity, lined up at the far atoms. As a check, HSE06 relaxed each state again in a cell of twice the area, without that search. A layer's band edges are calculated apart, in the same functional on a k-mesh, and lined up by the potential at its inner atoms. They are the bulk material's, and lack a thin layer's confinement, though a monolayer's are those of the lone sheet. A crystal's have r²SCAN's shift from spin–orbit coupling, which nothing else has, and a glass's lie in the tails of its bands. No energy has vibrations or temperature.", "known_errors": "Against 10 measured levels of dangling bonds at Si and SiC under SiO₂, HSE06 was 0.58 eV off on average (28% of the gap). That failed our check, as it did no better between like cases than predicting no change. On Si its +1/0 levels were on average 0.31 eV too low (28%), and its 0/−1 levels 0.13 eV too high (12%). On SiC those of a C adatom over a second-layer C, which may not be the measured centre, were 2.01 eV too high (62%). Against 46 measured levels of main-group defects in bulk crystals, placed in the middle of such stacks' channels, HSE06 gave a value for 43, and was 0.13 eV off on average (7% of the gap). That missed our marks, but beat predicting no change between like cases. Against 24 measured levels of transition metals placed likewise, HSE06 was 0.18 eV off on average (13% of the gap). That passed our check. Against 9 measured levels in insulators, which are less surely assigned, HSE06 gave a value for 7, and was 0.54 eV off on average (8% of the insulator's calculated gap), mostly too low. That missed our marks, but beat predicting no change between like cases. Against 36 measured valence offsets at insulators, HSE06 was 0.73 eV off on average (36% of their size), mostly too low. That missed our marks, but beat predicting no change between like cases. HSE06's isotropic hyperfine couplings were a median of 22% from 9 measured ones. That missed our marks, but beat predicting no change between like cases. A 4×4 k-mesh moved r²SCAN's formation energies of seven defects by up to 0.03 eV (about 1%) in a stack on Si that is 12 Å wide, and a Si vacancy's by 0.18 eV (about 5%) in one of 11 Å. The search for forms had one round unless the method says two, and it can miss a lower one, above all in a glass. After one round, a harder search put some charge over 0.1 eV lower in r²SCAN in 18 of 70 random defects, by 0.55 eV on average (19% of those formation energies) and up to 1.3. After two, a third round did so in 8 of 50 others, by 0.47 eV on average (23% of those formation energies) and up to 1.0. A state with fewer than two unpaired electrons had our DFT code's light search for lower electronic states, and its standard one lowered none of 180 such states. In 139 defects, VASP's r²SCAN levels on the same structures differed by 0.02 eV on average (0.8% of the first layer's HSE06 gap).", "notes": ["The clean stack has this site as it stands, so the formation energies are only those of charging or reshaping it.", "The defect may have further levels in its own layer's wider gap, since a charge whose orbital lies in the bands of amorphous InGaZn₄O₇ can't be kept on it here.", "A level within about 1 eV of an edge of amorphous HfO₂ may be that of a carrier which the glass traps by itself, beside the defect.", "In HSE06 the valence band of amorphous HfO₂ reaches into the gap of amorphous InGaZn₄O₇, to 0.19 eV, so a level or a Fermi level under that lies in that band."], "conventions": "Edges, levels and orbitals count from each functional's own valence edge of amorphous InGaZn₄O₇, where that layer comes nearest to the defect. A formation energy has the Fermi level there. Atoms keep their numbers in the clean stack. The near atoms' places count from the defect's centre, with z across the layers. Each is at its periodic image nearest that, so a bond may cross the cell's edge. An IAO charge is an atom's charge in our DFT code's intrinsic atomic orbitals. A distortion includes any shift of whole layers against each other, which so small a cell can exaggerate.", "the_site_in_the_clean_stack_in_HSE06": {"atoms": [{"atom": "O213", "bonds_angstrom": ["Hf 1.956", "Hf 1.971"], "bond_angles_degrees": [124.0], "iao_charge": -0.74}]}, "band_edges_eV": {"HSE06": {"amorphous InGaZn₄O₇": {"valence": 0.0, "conduction": 2.47}, "amorphous HfO₂": {"valence": 0.19, "conduction": 5.74}}, "HISS": {"amorphous InGaZn₄O₇": {"valence": 0.0, "conduction": 3.4}, "amorphous HfO₂": {"valence": 0.22, "conduction": 6.58}}, "TASK": {"amorphous InGaZn₄O₇": {"valence": 0.0, "conduction": 2.25}, "amorphous HfO₂": {"valence": 0.02, "conduction": 5.33}}, "r²SCAN": {"amorphous InGaZn₄O₇": {"valence": 0.0, "conduction": 1.32}, "amorphous HfO₂": {"valence": 0.06, "conduction": 4.51}}}, "lowest held charges as the Fermi level rises through the gap of amorphous InGaZn₄O₇": {"HSE06": ["+2", "0"], "HISS": ["+2", "0"], "TASK": ["+2", "+1", "0"], "r²SCAN": ["+1", "0"]}, "charge_transition_levels": [{"charges": "+2/+1", "eV": {"HSE06": 1.17, "HISS": 1.64, "TASK": 0.03}, "against amorphous InGaZn₄O₇": {"in the gap": ["HSE06", "HISS", "TASK"]}, "in_HSE06": {"both_charges_can_be_the_lowest": false, "mass_weighted_distortion_angstrom_root_u": 9.2, "note": "The two charges differ in their bonds, so the distortion and any relaxation energy include that rebonding, which may have a barrier.", "from the edges of amorphous InGaZn₄O₇, eV": {"over_valence": 1.17, "under_conduction": 1.3}, "from the edges of amorphous HfO₂, eV": {"over_valence": 0.98, "under_conduction": 4.57}, "eV in a cell of twice the area": 1.22}}, {"charges": "+2/0", "eV": {"HSE06": 1.14, "HISS": 1.63, "TASK": 0.06}, "against amorphous InGaZn₄O₇": {"in the gap": ["HSE06", "HISS", "TASK"]}, "in_HSE06": {"both_charges_can_be_the_lowest": true, "mass_weighted_distortion_angstrom_root_u": 11.5, "note": "The two charges differ in their bonds, so the distortion and any relaxation energy include that rebonding, which may have a barrier.", "from the edges of amorphous InGaZn₄O₇, eV": {"over_valence": 1.14, "under_conduction": 1.34}, "from the edges of amorphous HfO₂, eV": {"over_valence": 0.95, "under_conduction": 4.61}, "eV in a cell of twice the area": 1.14}}, {"charges": "+1/0", "eV": {"HSE06": 1.1, "HISS": 1.63, "TASK": 0.09, "r²SCAN": 0.31}, "against amorphous InGaZn₄O₇": {"in the gap": ["HSE06", "HISS", "TASK", "r²SCAN"]}, "in_HSE06": {"both_charges_can_be_the_lowest": false, "mass_weighted_distortion_angstrom_root_u": 7.4, "note": "The two charges differ in their bonds, so the distortion and any relaxation energy include that rebonding, which may have a barrier.", "from the edges of amorphous InGaZn₄O₇, eV": {"over_valence": 1.1, "under_conduction": 1.37}, "from the edges of amorphous HfO₂, eV": {"over_valence": 0.91, "under_conduction": 4.64}, "at the fixed atoms of charge +1": {"vertical_level_eV": 2.8, "relaxation_energy_eV": 1.7}, "eV in a cell of twice the area": 1.06}}], "U = E(q+1) + E(q−1) − 2E(q), in eV, by q": {"+1": {"HSE06": -0.07, "HISS": 0.0, "TASK": 0.06}}, "charge_states": [{"charge": "+2", "formation_energy_eV": {"HSE06": -2.28, "HISS": -3.27}, "in_HSE06": {"net_spin_moment_mu_B": 0, "atoms": [{"atom": "O213", "bonds_angstrom": {"O210": 1.464, "Hf182": 2.147, "Hf158": 2.158}, "bond_angles_degrees": [69.5, 88.1, 128.8], "iao_charge": -0.4, "iao_charge_in_the_clean_stack": -0.74}, {"atom": "Zn37", "bonds_angstrom": {"O137": 1.968, "O117": 1.977, "O220": 2.021, "O127": 2.036}, "bond_angles_degrees": [98.2, 101.5, 106.6, 112.4, 112.4, 123.7], "iao_charge": 1.49, "iao_charge_in_the_clean_stack": 1.5}, {"atom": "O210", "bonds_angstrom": {"O213": 1.464, "Hf182": 2.132, "Hf175": 2.142}, "bond_angles_degrees": [70.5, 126.7, 154.1], "iao_charge": -0.42, "iao_charge_in_the_clean_stack": -0.84}, {"atom": "Hf181", "bonds_angstrom": {"O233": 1.976, "O258": 1.992, "O82": 2.043, "O72": 2.049, "O212": 2.16, "O237": 2.509}, "iao_charge": 1.51, "iao_charge_in_the_clean_stack": 1.53}, {"atom": "O251", "bonds_angstrom": {"Hf159": 2.114, "Hf172": 2.19, "Hf161": 2.285}, "bond_angles_degrees": [94.4, 104.8, 154.6], "iao_charge": -0.82, "iao_charge_in_the_clean_stack": -0.84}], "new_bonds_angstrom": {"Hf181–O237": 2.51, "O210–O213": 1.46}, "broken_bonds_angstrom": {"Zn37–O210": 3.22, "Hf181–O251": 2.9}, "largest_move_of_a_host_atom_angstrom": {"within 5 Å": 0.83, "beyond": 0.35}, "included_correction_for_periodic_images_eV": 0.17, "near_atoms_angstrom": {"O213": [0.0, 0.19, -0.49], "O210": [-0.83, 0.36, -1.68], "Hf158": [-1.14, 1.77, 0.44], "Hf182": [-0.68, -1.71, -1.21], "O258": [0.43, -1.14, 2.38], "O77": [-2.75, 0.35, 0.27], "O233": [-1.41, -2.48, 0.59], "O195": [-0.16, 2.79, -1.24], "O194": [-1.33, 1.38, 2.41], "O199": [0.99, -2.95, -0.97], "O125": [2.74, -1.75, 0.86], "O196": [0.34, 3.16, 1.15], "O228": [3.14, 0.84, 1.1], "O81": [2.82, 0.01, -2.04], "O136": [-2.69, -1.75, -1.36], "Hf156": [2.44, -0.64, 2.47], "O205": [1.43, 1.07, 3.1], "O117": [0.13, -1.84, -3.16], "Hf175": [-0.84, 2.04, -3.02], "Hf181": [-0.77, -2.73, 2.45], "O72": [-2.1, -1.26, 2.96], "Hf161": [-2.83, -3.79, -0.54], "Zn37": [-0.89, -0.98, -4.61], "O82": [0.75, -4.09, 2.58], "O220": [-0.95, 1.02, -4.91], "O237": [-0.28, -1.97, 4.79], "O127": [-2.72, -1.75, -4.16], "Hf159": [-0.17, 5.02, 2.02], "O251": [-1.82, -5.05, 1.07], "Hf172": [-3.42, 4.45, 1.14], "O212": [-1.99, -3.68, 3.95], "O137": [-0.24, -1.96, -6.19]}}, "change of HSE06's formation energy in a cell of twice the area, eV": -0.01}, {"charge": "+1", "formation_energy_eV": {"HSE06": -1.1, "HISS": -1.63, "r²SCAN": -0.31}, "in_HSE06": {"net_spin_moment_mu_B": 1, "atoms": [{"atom": "O213", "bonds_angstrom": {"Hf182": 2.109, "Hf158": 2.139}, "bond_angles_degrees": [110.9], "iao_charge": -0.5, "iao_charge_in_the_clean_stack": -0.74}, {"atom": "Zn37", "bonds_angstrom": {"O117": 1.974, "O137": 1.987, "O220": 2.024, "O127": 2.027}, "bond_angles_degrees": [100.5, 102.5, 104.2, 111.3, 113.3, 122.9], "iao_charge": 1.49, "iao_charge_in_the_clean_stack": 1.5}, {"atom": "O210", "bonds_angstrom": {"Hf175": 2.005, "Hf182": 2.085, "Hf158": 2.33}, "bond_angles_degrees": [100.6, 104.7, 152.5], "iao_charge": -0.72, "iao_charge_in_the_clean_stack": -0.84}], "new_bonds_angstrom": {"Hf158–O210": 2.33}, "broken_bonds_angstrom": {"Zn37–O210": 3.22}, "largest_move_of_a_host_atom_angstrom": {"within 5 Å": 0.87, "beyond": 0.21}, "hirshfeld_spins": {"O213": 0.72, "O210": 0.18}, "hyperfine_couplings_MHz": [{"atom": "O213", "isotope": "O-17", "isotropic": -46.8, "principal_values": [-288.0, 72.7, 74.7]}, {"atom": "O210", "isotope": "O-17", "isotropic": -48.8, "principal_values": [-114.2, -16.4, -15.7]}, {"atom": "O258", "isotope": "O-17", "isotropic": -20.1, "principal_values": [-43.0, -8.7, -8.6]}, {"atom": "Hf175", "isotope": "Hf-177", "isotropic": 8.5, "principal_values": [7.0, 7.2, 11.2]}], "localised_orbitals": [{"eV": 2.51, "spin": "down", "filling": 0.0, "share_on_the_near_atoms": 0.93, "largest_shares": {"O213": 0.64, "O210": 0.17}}], "included_correction_for_periodic_images_eV": 0.02, "near_atoms_angstrom": {"O213": [0.19, -0.08, 0.15], "Hf158": [-1.04, 1.67, 0.33], "Hf182": [-0.68, -1.48, -1.16], "O210": [-0.94, 0.52, -1.7], "O258": [0.43, -1.35, 2.39], "O77": [-2.78, 0.34, 0.27], "O233": [-1.61, -2.32, 0.56], "O194": [-1.29, 1.29, 2.36], "O195": [-0.06, 2.85, -1.24], "O199": [0.95, -2.9, -0.91], "O196": [0.36, 3.1, 1.19], "O228": [3.15, 0.8, 1.12], "O125": [2.81, -1.8, 0.88], "O81": [2.82, 0.05, -2.02], "O136": [-2.7, -1.66, -1.46], "Hf156": [2.42, -0.72, 2.47], "O205": [1.4, 0.97, 3.1], "O117": [0.13, -1.75, -3.11], "Hf175": [-0.79, 2.05, -2.99], "Zn37": [-0.9, -0.93, -4.57], "O220": [-0.93, 1.07, -4.91], "O127": [-2.74, -1.71, -4.21], "O137": [-0.26, -1.92, -6.17]}}, "change of HSE06's formation energy in a cell of twice the area, eV": 0.04, "higher_forms_without_the_electronic_search": {"HSE06": [{"eV_higher": 0.17, "net_spin_moment_mu_B": 1}], "r²SCAN": [{"eV_higher": 0.09, "net_spin_moment_mu_B": 1}]}}, {"charge": "0", "formation_energy_eV": {"HSE06": 0.0, "HISS": 0.0, "r²SCAN": 0.0}, "in_HSE06": {"net_spin_moment_mu_B": 0, "atoms": [{"atom": "O213", "bonds_angstrom": {"Hf158": 1.956, "Hf182": 1.971}, "bond_angles_degrees": [124.1], "iao_charge": -0.74, "iao_charge_in_the_clean_stack": -0.74}], "largest_move_of_a_host_atom_angstrom": {"within 5 Å": 0.0, "beyond": 0.0}, "included_correction_for_periodic_images_eV": 0.0, "near_atoms_angstrom": {"O213": [0.0, 0.0, 0.0], "Hf158": [-1.03, 1.6, 0.44], "Hf182": [-0.63, -1.42, -1.21], "O210": [-0.96, 0.16, -2.48], "O77": [-2.79, 0.33, 0.22], "O233": [-1.61, -2.31, 0.57], "O258": [0.46, -1.4, 2.49], "O195": [-0.11, 2.61, -1.27], "O194": [-1.31, 1.29, 2.44], "O199": [0.97, -2.94, -0.88], "O196": [0.38, 3.09, 1.13], "O228": [3.15, 0.78, 1.13], "O125": [2.8, -1.82, 0.89], "O136": [-2.69, -1.7, -1.45], "O81": [2.84, -0.01, -2.06], "O205": [1.39, 0.95, 3.1], "Hf156": [2.41, -0.74, 2.48]}}, "change of HSE06's formation energy in a cell of twice the area, eV": 0.0}], "charges_tried_and_not_held": {"r²SCAN": {"+2": "a hole lay in the stack's own filled states, wholly or in part"}}, "agreement_of_the_functionals": {"formation_energies_of_one_sign": "2 of 2"}, "run_times": ["r²SCAN relaxation in our DFT code, 7 runs (263 atoms): 108 to 687 s each on 16 vCPUs (AMD EPYC, Intel Xeon, Intel Xeon Platinum 8375C).", "search of the defect's forms with the learned potential PET-MAD, 2 runs (263 atoms): 141 to 212 s each on 16 vCPUs (Intel Xeon).", "r²SCAN single point with a search for lower states in our DFT code (263 atoms): 173 s on 32 vCPUs (AMD EPYC).", "r²SCAN rough single points on the proposed forms in our DFT code, 2 runs (263 atoms): 226 to 284 s each on 16 vCPUs (AMD EPYC 9755, Intel Xeon 6975P-C).", "relaxations with a learned potential, and not DFT, 4 runs (263 atoms): 5 to 11 s each on one shared H100.", "r²SCAN single point with a search for lower states in our DFT code, 2 runs (263 atoms): 19 s each on one H100.", "r²SCAN relaxation in our DFT code, 5 runs (263 atoms): 16 to 33 s each on one H100.", "HSE06 relaxation in our DFT code, 2 runs (263 to 526 atoms): 42 to 44 s each on one H200.", "HSE06 single point with a search for lower states in our DFT code (263 atoms): 1,211 s on 32 vCPUs (AMD EPYC).", "HSE06 relaxation in our DFT code, 7 runs (263 to 526 atoms): 19 to 206 s each on one H100.", "HSE06 single point with a search for lower states in our DFT code, 4 runs (263 atoms): 63 to 78 s each on one H100.", "HISS single point with a search for lower states in our DFT code, 3 runs (263 atoms): 83 to 89 s each on one H100.", "HISS single point with a search for lower states in our DFT code (263 atoms): 1,617 s on 32 vCPUs (AMD EPYC).", "TASK single point with a search for lower states in our DFT code, 3 runs (263 atoms): 19 s each on one H100.", "TASK single point with a search for lower states in our DFT code (263 atoms): 174 s on 32 vCPUs (AMD EPYC)."]}